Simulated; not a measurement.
{"film": "hydrogenated amorphous silicon, with 10% H", "guest": "Cu", "charge": "0", "method": "Plane-wave PAW DFT in our DFT code, at Γ, in fixed periodic cells with one added atom of the guest. Many starts were proposed by a learned potential, and r²SCAN found every structure here, with a cutoff of 330 eV, coarse grids and a held total spin. Energies are single points at those structures, with a free spin and the program's search for lower electronic states, in r²SCAN, r²SCAN+rVV10 and PBEsol at 570 eV, and in HSE06 and DD-PBE0 at 510 eV. (The cutoffs are smooth, and the program's warnings quote their upper ends, 10% higher.) Another method may prefer another site, spin or path than r²SCAN's. DD-PBE0 is PBE0 with 1/ε∞ of exact exchange, here 0.09. A full shell with a wide gap was tested for a magnetic state only in r²SCAN. There is no spin–orbit coupling, and no thermal or zero-point term. A cell's highest filled and lowest empty Kohn–Sham levels are given where they lie at the guest, shifted for its images, which can put them outside the gap.", "cells": "The film is modelled by 6 periodic cells, with no surface, which were chosen from 20 for a low energy, a wide gap and few dangling bonds. First learned NEP potentials quenched them from the melt at a median rate of about 20 K/ps and a chosen density, with springs against gas molecules, and the learned PET-MAD-S 1.6 annealed those. r²SCAN, in an earlier build of our DFT code, then aged each by keeping whichever of over 100 local disturbances lowered it, and r²SCAN+rVV10 relaxed it to zero stress. This record uses 3 of them.", "check_against_measurements": "This has only loose comparisons, with trap-limited diffusion in amorphous silicon without hydrogen. r²SCAN's barriers of Cu⁺, Ag⁺ and Li⁺ are 9%, 27% and 41% under those, and neutral Au's is 29% over. In the method's main check, which it missed, singly charged ions' barriers in SiO₂ and As₂Se₃ were about a quarter too low.", "known_errors": "Cells' barriers scatter by a median 21% of their mean. A missed chain leaves a barrier too high, and a missed site too low. Searched twice as hard from another seed, 11 barriers under 2.8 eV moved by a mean of 7% (37% at worst). Higher ones are usually too high: 11 moved by a mean of 12% (39% at worst), mostly downwards. The RPA, at r²SCAN's structures, differed from 113 full shells' barriers by a mean of 4%, and VASP's r²SCAN from 14 barriers by 1%. In cells four times as large, 9 barriers at charge +1 moved by a mean of 1.4%, and 3 other saddles weren't found again. Real films have rarer and deeper traps, and other defects, than a few small cells do.", "film_alone": {"atoms_in_a_cell": {"H": 12, "Si": 108}, "density_g_per_cm3": 2.16, "r²SCAN_permittivity_at_Γ_as_a_median_of_three_cells": {"static": 11.52, "optical": 11.04}, "gap_at_Γ_eV": {"r²SCAN": 1.27, "r²SCAN+rVV10": 1.26, "PBEsol": 1.04, "HSE06": 1.65, "DD-PBE0": 1.51}}, "definitions": "A cell's barrier is the highest top on the lowest chain of hops found that takes the guest from its lowest site to a site at least 10 Å away, and counts from the lowest site. The search, in r²SCAN, pulled the guest from the low sites in many directions, ran elastic bands between some of them, converged the saddles that mattered, and relaxed to both sides of each. The other methods were run only at the first site and r²SCAN's one or two highest tops, so they can miss their own highest. It's that atom's own barrier, with no field and no other defect. The charge is the whole cell's, and the barrier has no correction for its images. The film's strain energy is that of its atoms as they stand, with the guest taken away, over the untouched film. Its lasting change compares the last site with the first, each emptied and relaxed. Two of the film's atoms count as bonded up to 0.33 Å over their covalent radii's sum, unless both are Si, Ge, B or P and they share two or more N, O or C neighbours. A bond is listed as broken or made only if their distance also changes by over 0.5 Å, and a metal's contacts with metals, Si or Ge aren't listed.", "this_charge's_mean_energy_over_the_stablest_at_mid-gap_eV": {"r²SCAN": 0.01, "HSE06": 0.13}, "methods_spread_percent_of_r²SCAN's": 14, "methods_agree_on_the_cells'_order": false, "by_cell": {"cell 1": {"search": "69 pulls and 8 bands met 59 sites and 0 converged saddles, in 6,039 force calls, of which the last 4,669 gained little or nothing.", "r²SCAN": {"lowest_site": {"film's_bonds_changed": {"broken": {"Si–Si": 1}}, "neighbours_Å": "Si 2.32, Si 2.36, Si 2.39, Si 2.42, Si 2.49, Si 2.92", "cell's_moment_μB": 1.0, "guest's_Hirshfeld_moment_μB": 0.05, "film's_strain_energy_eV": 0.76, "atoms_within_3.6_Å_of_the_guest_xyz": "Si 1.69 -1.06 -1.19; Si 0.05 1.31 1.96; Si -0.53 -1.11 2.05; Si -2.33 -0.64 -0.01; Si -1.15 -1.05 -1.94; Si -0.45 2.88 0.25; Si 0.59 2.48 -1.78; Si 0.29 -2.89 -1.70; Si -0.58 0.86 -3.25"}, "highest_top": {"distance_from_the_lowest_site_Å": 9.9, "film's_bonds_changed_since_then": "none", "neighbours_Å": "Si 2.25, Si 2.28, Si 2.33, Si 2.41, Si 2.58, Si 3.03", "cell's_moment_μB": 1.0, "guest's_Hirshfeld_moment_μB": 0.01, "film's_strain_energy_eV": 0.46, "atoms_within_3.6_Å_of_the_guest_xyz": "Si 1.26 -0.33 -1.84; Si -1.42 1.31 1.21; Si -2.14 -0.92 0.00; Si 0.79 0.65 2.18; Si -0.99 -1.25 -2.03; Si 0.93 2.13 -1.94; Si 0.39 -1.63 2.73; Si 2.92 0.75 1.13; Si 3.19 -0.85 -0.57; Si -1.58 -2.48 1.62"}, "hops": [{"top_eV": 0.65, "top_is": "the highest point of a pull or a band, as no saddle converged", "neighbours_at_the_top_Å": "Si 2.32, Si 2.44, Si 2.61, Si 2.86, Si 2.93, Si 2.95", "next_site_eV": 0.44, "neighbours_there_Å": "Si 2.33, Si 2.36, Si 2.42, Si 2.43, Si 2.88", "guest_moves_Å": 2.5, "film's_largest_move_Å": 0.4}, {"top_eV": 0.67, "top_is": "the highest point of a pull or a band, as no saddle converged", "neighbours_at_the_top_Å": "Si 2.31, Si 2.32, Si 2.39, Si 2.65, Si 2.85, Si 2.89", "next_site_eV": 0.48, "neighbours_there_Å": "Si 2.31, Si 2.32, Si 2.38, Si 2.44, Si 2.46, Si 2.77, Si 2.96", "guest_moves_Å": 1.8, "film's_largest_move_Å": 0.2}, {"top_eV": 1.33, "top_is": "the highest point of a pull or a band, as no saddle converged", "neighbours_at_the_top_Å": "Si 2.32, Si 2.39, Si 2.50, Si 2.54, Si 2.56, Si 2.69, Si 2.72, Si 2.85", "next_site_eV": 0.68, "neighbours_there_Å": "Si 2.26, Si 2.31, Si 2.32, Si 2.37, Si 2.60", "guest_moves_Å": 3.2, "film's_largest_move_Å": 0.5}, {"top_eV": 1.23, "top_is": "the highest point of a pull or a band, as no saddle converged", "neighbours_at_the_top_Å": "Si 2.43, Si 2.55, Si 2.58, Si 2.66, Si 2.79, Si 2.84, Si 3.02", "next_site_eV": 0.71, "neighbours_there_Å": "Si 2.31, Si 2.33, Si 2.34, Si 2.35, Si 2.71", "guest_moves_Å": 3.0, "film's_largest_move_Å": 0.4}, {"top_eV": 0.93, "top_is": "the highest point of a pull or a band, as no saddle converged", "neighbours_at_the_top_Å": "Si 2.25, Si 2.28, Si 2.36, Si 2.44, Si 2.52", "next_site_eV": 0.77, "neighbours_there_Å": "Si 2.29, Si 2.38, Si 2.42, Si 2.47, Si 2.52, Si 2.57, Si 2.68", "guest_moves_Å": 2.2, "film's_largest_move_Å": 0.2}, {"top_eV": 1.44, "top_is": "the highest point of a pull or a band, as no saddle converged", "neighbours_at_the_top_Å": "Si 2.25, Si 2.28, Si 2.33, Si 2.41, Si 2.58, Si 3.03", "next_site_eV": 1.3, "neighbours_there_Å": "Si 2.31, Si 2.37, Si 2.47, Si 2.53, Si 2.59, Si 2.63, Si 2.64", "guest_moves_Å": 2.5, "film's_largest_move_Å": 0.2}], "film's_bonds_changed_at_the_end": "none", "lasting_change_in_the_film_eV": 0.0}}, "cell 2": {"search": "109 pulls and 17 bands met 75 sites and 4 converged saddles, in 9,403 force calls, of which the last 4,390 gained little or nothing.", "r²SCAN": {"lowest_site": {"film's_bonds_changed": {"broken": {"Si–Si": 2}, "made": {"Si–Si": 1}}, "neighbours_Å": "Si 2.26, Si 2.39, Si 2.40, Si 2.46, Si 2.59, Si 2.65, Si 2.69", "cell's_moment_μB": 1.0, "guest's_Hirshfeld_moment_μB": 0.01, "film's_strain_energy_eV": 1.31, "atoms_within_3.6_Å_of_the_guest_xyz": "Si -1.74 0.06 1.43; Si 1.19 1.01 -1.81; Si 2.11 1.02 0.52; Si 1.04 -2.14 -0.65; Si -1.09 -1.67 -1.65; Si 1.90 -1.22 1.37; Si -1.09 0.58 -2.39; Si 2.60 -0.97 -1.95"}, "highest_top": {"distance_from_the_lowest_site_Å": 7.7, "film's_bonds_changed_since_then": {"broken": {"Si–Si": 1}, "made": {"Si–Si": 2}}, "neighbours_Å": "Si 2.40, Si 2.43, Si 2.64, Si 2.75", "cell's_moment_μB": 1.0, "guest's_Hirshfeld_moment_μB": 0.19, "film's_strain_energy_eV": 0.2, "atoms_within_3.6_Å_of_the_guest_xyz": "Si -1.47 0.99 1.61; Si -0.20 -0.98 2.21; Si -2.53 0.50 -0.54; Si 0.26 2.51 1.08; Si -0.04 1.58 -2.65; Si -1.63 -0.05 -2.68; Si 2.02 0.56 -2.39; Si 2.54 1.64 1.24; Si -0.49 3.26 -1.10; Si -0.63 -3.13 1.42"}, "hops": [{"top_eV": 0.85, "top_is": "the highest point of a pull or a band, as no saddle converged", "neighbours_at_the_top_Å": "Si 2.29, Si 2.33, Si 2.41, Si 2.43, Si 2.43, Si 2.57", "next_site_eV": 0.03, "neighbours_there_Å": "Si 2.28, Si 2.33, Si 2.40, Si 2.44", "guest_moves_Å": 5.3, "film's_largest_move_Å": 1.1}, {"top_eV": 0.45, "top_is": "the highest point of a pull or a band, as no saddle converged", "neighbours_at_the_top_Å": "Si 2.21, Si 2.27, Si 2.28, Si 2.81", "next_site_eV": 0.02, "neighbours_there_Å": "H 1.73, Si 2.24, Si 2.33, Si 2.44, Si 2.51, Si 2.79", "guest_moves_Å": 2.0, "film's_largest_move_Å": 0.7}, {"top_eV": 1.02, "neighbours_at_the_top_Å": "Si 2.40, Si 2.43, Si 2.64, Si 2.75", "next_site_eV": 0.51, "neighbours_there_Å": "Si 2.27, Si 2.35, Si 2.37, Si 2.39, Si 2.59", "guest_moves_Å": 3.7, "film's_largest_move_Å": 0.4}, {"top_eV": 0.89, "neighbours_at_the_top_Å": "Si 2.39, Si 2.45, Si 2.56, Si 2.59, Si 2.90", "next_site_eV": 0.29, "neighbours_there_Å": "Si 2.43, Si 2.44, Si 2.51, Si 2.53, Si 2.56, Si 2.61", "guest_moves_Å": 2.8, "film's_largest_move_Å": 0.5, "lesser_sites_passed": 2}], "film's_bonds_changed_at_the_end": {"broken": {"Si–Si": 1}, "made": {"Si–Si": 2}}, "lasting_change_in_the_film_eV": -0.97}}, "cell 3": {"search": "87 pulls and 11 bands met 89 sites and 5 converged saddles, in 8,734 force calls, of which the last 4,510 gained little or nothing.", "r²SCAN": {"lowest_site": {"film's_bonds_changed": {"broken": {"Si–H": 1, "Si–Si": 5}, "made": {"Si–H": 1, "Si–Si": 4}}, "neighbours_Å": "Si 2.35, Si 2.37, Si 2.57, Si 2.62, Si 2.65, Si 2.77", "cell's_moment_μB": 1.0, "guest's_Hirshfeld_moment_μB": 0.02, "film's_strain_energy_eV": -0.44}, "highest_top": {"distance_from_the_lowest_site_Å": 4.2, "film's_bonds_changed_since_then": {"broken": {"Si–Si": 1}, "made": {"Si–Si": 1}}, "neighbours_Å": "H 1.87, Si 2.28, Si 2.37, Si 2.41, Si 2.65, Si 2.65, Si 2.76", "cell's_moment_μB": 1.0, "guest's_Hirshfeld_moment_μB": 0.02, "film's_strain_energy_eV": -0.16, "atoms_within_3.6_Å_of_the_guest_xyz": "H 1.75 -0.64 0.11; Si -0.11 0.14 -2.27; Si -1.11 -1.77 -1.12; Si -1.54 -1.36 1.26; Si 1.23 1.87 -1.43; Si 0.25 -0.69 2.55; Si 0.38 2.67 0.58; Si 0.96 1.52 2.48; Si -1.85 2.43 1.34; Si 2.93 -1.58 -0.16; H 2.68 1.58 -1.29; Si -3.10 0.41 1.36"}, "hops": [{"top_eV": 0.69, "top_is": "the highest point of a pull or a band, as no saddle converged", "neighbours_at_the_top_Å": "Si 2.25, Si 2.34, Si 2.36, Si 2.64", "next_site_eV": 0.15, "neighbours_there_Å": "Si 2.33, Si 2.39, Si 2.48, Si 2.66, Si 2.84, Si 3.01", "guest_moves_Å": 2.1, "film's_largest_move_Å": 0.9}, {"top_eV": 1.37, "neighbours_at_the_top_Å": "Si 2.37, Si 2.42, Si 2.51, Si 2.64, Si 2.65, Si 2.69, Si 2.75, Si 2.88, Si 2.99", "next_site_eV": 1.01, "neighbours_there_Å": "H 1.94, Si 2.42, Si 2.48, Si 2.52, Si 2.56, Si 2.61, Si 2.65", "guest_moves_Å": 5.9, "film's_largest_move_Å": 0.2}, {"top_is": "the highest point of a pull or a band, as no saddle converged", "neighbours_at_the_top_Å": "H 1.87, Si 2.28, Si 2.37, Si 2.41, Si 2.65, Si 2.65, Si 2.76", "next_site_eV": 0.11, "neighbours_there_Å": "Si 2.33, Si 2.34, Si 2.40, Si 2.84", "guest_moves_Å": 6.9, "film's_largest_move_Å": 0.2}, {"top_eV": 1.35, "top_is": "the highest point of a pull or a band, as no saddle converged", "neighbours_at_the_top_Å": "Si 2.40, Si 2.50, Si 2.54, Si 2.56, Si 2.58, Si 2.74", "next_site_eV": 0.68, "neighbours_there_Å": "Si 2.28, Si 2.33, Si 2.35, Si 2.38, Si 2.40, Si 3.02", "guest_moves_Å": 5.4, "film's_largest_move_Å": 0.3, "lesser_sites_passed": 3}, {"top_eV": 1.11, "top_is": "the highest point of a pull or a band, as no saddle converged", "neighbours_at_the_top_Å": "Si 2.28, Si 2.29, Si 2.49, Si 2.56, Si 2.73, Si 2.77, Si 2.88", "next_site_eV": 0.68, "neighbours_there_Å": "Si 2.33, Si 2.39, Si 2.41, Si 2.44, Si 2.58, Si 2.61, Si 2.83", "guest_moves_Å": 1.1, "film's_largest_move_Å": 0.3}, {"top_eV": 1.36, "neighbours_at_the_top_Å": "Si 2.23, Si 2.28, Si 2.33, Si 2.38, Si 2.90, Si 2.98", "next_site_eV": 1.04, "neighbours_there_Å": "Si 2.30, Si 2.35, Si 2.37, Si 2.42, Si 2.43, Si 2.46", "guest_moves_Å": 5.1, "film's_largest_move_Å": 0.2, "lesser_sites_passed": 1}], "film's_bonds_changed_at_the_end": {"broken": {"Si–Si": 1}, "made": {"Si–Si": 1}}, "lasting_change_in_the_film_eV": 0.39}}}, "doubts": ["Some of these results are doubtful; see the notes after them."], "notes_on_the_results": {"doubts": ["At the highest top in cell 1, in r²SCAN, r²SCAN+rVV10, PBEsol, HSE06 and DD-PBE0, an electron lies in the film, away from the guest.", "At the highest top in cell 1, the program questions the state or energy in HSE06 and DD-PBE0 (gap_may_close).", "The highest top in cell 1 is the highest point of a pull or a band, as no saddle converged, so it's rough, and more often too high than too low.", "At the lowest site in cell 2, in PBEsol, an electron lies in the film, away from the guest.", "At the lowest site in cell 2, in r²SCAN, r²SCAN+rVV10, HSE06 and DD-PBE0, much of the spin lies in the film, away from the guest.", "The highest top in cell 3 is the highest point of a pull or a band, as no saddle converged, so it's rough, and more often too high than too low."]}, "run_times": ["further relaxations at one charge, in r²SCAN at the searches' cutoff, in our DFT code, 3 runs (121 atoms): 202 to 225 s each on one H200.", "a stretch of the search for hops, in r²SCAN at the searches' cutoff, in our DFT code, 3 runs (121 atoms): 1,071 to 1,778 s each on one H200.", "bands that could complete a lower chain, in r²SCAN at the searches' cutoff, in our DFT code, 2 runs (121 atoms): 72 to 76 s each on one H100.", "single points in r²SCAN, with the search for lower states, in our DFT code, 11 runs (120 to 121 atoms): 45 to 541 s each on 8 vCPUs (AMD EPYC).", "single points in r²SCAN, then r²SCAN+rVV10, then PBEsol, with the search for lower states, in our DFT code, 9 runs (121 atoms): 162 to 745 s each on 8 vCPUs (AMD EPYC, Intel Xeon).", "single points in HSE06, then DD-PBE0, with the search for lower states, in our DFT code, 9 runs (121 atoms): 21 to 31 s each on one H200.", "relaxations of the film with the guest taken out, in r²SCAN at the searches' cutoff, in our DFT code, 3 runs (120 atoms): 585 to 1,111 s each on 4 vCPUs (AMD EPYC)."]}